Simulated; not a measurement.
{"formula": "Sr3AlAs3", "space_group": "Cmce", "property": "point defect", "of": {"defect": "Li on Sr's site", "site": ["Sr", "8f", 0, 0.174, 0.1512]}, "method": {"name": "HSE06 supercell at one k-point, with the atoms held where r²SCAN+rVV10 left them after a search in PBEsol, and corrected for its size", "program": "VASP 6.6.1, with our DFT code for the band gap and the permittivities, and pydefect 0.10.1 for the correction", "known_error": "Only two deep acceptors' levels were checked, which were 0.06 and 0.13 eV deeper than measured; it binds localised holes less deeply than our study in r²SCAN, by up to 2 eV in the widest gaps."}, "notes": ["Charges from +3 to −1 were calculated, in a supercell of 56 atoms whose images lie 10.1 Å apart. There, at one mean-value k-point, away from Γ, VASP relaxed 15 defect structures with PBEsol, and then, with r²SCAN+rVV10, the best at each charge that the defect held. A relaxation stops, often at its first step in the second functional, once it is predicted to gain under 4 meV more in the first or 8 meV in the second, and that gain is counted. One that runs out of steps may have up to 50 meV left. The size correction (after Kumagai and Oba) uses a static permittivity of 14.7 to 16.5 by axis. Of two sites it is on the one that is lowest at a charge of −1, by 0.14 eV in PBEsol. Its other charges were started only there, and on another site its levels may differ.", "Only the nearest neighbours are listed, so longer bonds may be left out.", "The remaining notes are on the crystal's structure and ground state.", "The gap in r²SCAN+rVV10 is typically 20 to 30% too narrow, by our tests."], "caution": "The crystal's structure or ground state is in some doubt; see the notes after the results.", "values": {"host_band_gap_eV": 1.58, "stable_charges": [0, -1], "further_charges_may_be_stable": true, "transition_levels": [{"charges": "0/-1", "above_valence_band_eV": 0.2, "below_conduction_band_eV": 1.39}]}, "structure": {"cell": {"a": 19.129, "b": 6.564, "c": 12.688}, "sites": [["Sr", "8f", 0, 0.174, 0.1512], ["Sr", "16g", 0.1769, 0.1877, 0.8687], ["Al", "8d", 0.4153, 0, 0], ["As", "8f", 0, 0.2096, 0.3976], ["As", "16g", 0.1586, 0.2042, 0.6201]], "relaxed_in": "r²SCAN+rVV10", "starting_structure": "a measured one from the Crystallography Open Database"}, "ground_state": {"method": "r²SCAN+rVV10", "program": "our DFT code", "energy_above_hull_meV_per_atom": 0, "magnetic_order": "none"}, "notes_on_the_results": {"notes": ["VASP then ran HSE06 on three of the defect's structures and on the perfect cell, with the atoms held. Those are the states that were stable in r²SCAN or might become so, and the hybrid hasn't tested any other charge. The valence-band top is the perfect cell's highest level, moved by r²SCAN's step from its k-point to the true top, and the gap of 1.6 eV is HSE06's by our DFT code.", "As the Fermi level rises through the gap, the defect's charge goes from 0 to −1. (0/−1) lies 0.20 eV above the valence-band top and 1.39 eV below the conduction-band bottom. No positive state was found to be stable in the gap (but no starting structure put a second hole into the first one's distortion).", "Counting from the valence-band top, the study from r²SCAN+rVV10's energies, in the same gap, has (0/−1) at 0.29 eV. That study's energy at a charge of 0 isn't plain r²SCAN's, whose self-interaction tends to spread a carrier. The trapped hole's energy is taken from its orbital, as calculated in the same structure without that carrier.", "At a charge of −1, it has 6 As at 2.98 to 3.75 Å and 2 Al at 3.20 to 3.23 Å, where Sr had 6 As at 3.11 to 3.57 Å and 2 Al at 3.30 Å. At a charge of 0, with one unpaired electron and 55% of the atoms' spin on one As, it has 4 As at 2.76 to 3.31 Å and 1 Al at 3.11 Å, where Sr had 6 As at 3.11 to 3.57 Å and 2 Al at 3.30 Å (of which 1 Al is now 3.50 Å away and 2 As are now 3.70 to 3.87 Å away), and lies 0.5 Å off the site.", "The remaining notes are on the crystal's structure and ground state.", "Learned potentials relaxed some other structures of this formula and put them higher, and DFT didn't calculate them, so one may still be lower."]}, "run_times": {"this_property": ["Our DFT code, r²SCAN single point (28 atoms, 12 k-points): 18 s on 4 vCPUs (AMD EPYC).", "Our DFT code, r²SCAN single point (28 atoms, 48 k-points): 16 s on 16 vCPUs (AMD EPYC).", "Our DFT code, r²SCAN single point with band energies (28 atoms, 12 k-points, bands at 31 k-points): 17 s on 16 vCPUs (AMD EPYC).", "Our DFT code, r²SCAN single point with band energies (28 atoms, 12 k-points, bands at 4 k-points): 22 s on 4 vCPUs (AMD EPYC).", "Our DFT code, HSE06 single point (28 atoms, 12 k-points): 2.5 min on 32 vCPUs (AMD EPYC).", "Our DFT code, r²SCAN single point with band energies (28 atoms, 45 k-points, bands at 4 k-points): 46 s on 4 vCPUs (Intel Xeon 6975P-C).", "Our DFT code, r²SCAN DFPT Γ-point phonons, permittivity and Born charges with their ground state (28 atoms, 45 k-points, further k-points of its own for the field's response): 18 min on 16 vCPUs (AMD EPYC).", "pydefect, finite-size charge corrections, 25 runs: 2 to 5 s each on 4 vCPUs, summing to 64 s.", "Its runs, timed or not, include those on the perfect crystal, and the semilocal search for the defect's structures."]}}